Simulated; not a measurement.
{"formula": "Cs2NbSeBr5", "space_group": "I4mm", "property": "orbital make-up of the electronic states", "method": {"name": "r²SCAN+rVV10, with Löwdin's projections of the states", "program": "our DFT code", "known_error": "In our tests on 61 crystals, our DFT code and VASP agreed within 0.05 eV on a centre and 1 point on a share nine times in ten, but another choice of orbitals often changes a share by 10 to 60% of itself, and typically moves a centre by 0.1 eV, or by 0.3 for an early metal's d and 0.7 for a metal's p."}, "notes": ["Our DFT code projects the states on free atoms' orbitals, made orthogonal by Löwdin's method, and our own script averages over energy, so counts and shares are approximate.", "A shell's centre is the mean energy of the middle 80% of its filled states, over all its element's atoms, and its marks are the means around their 10% and 90% points. Its count includes its share of the bonds, so a formally empty shell has one too.", "Energies are from the valence-band top, and states are counted down to −17 eV. A shell may have gaps between its marks, so its centre is a mean and needn't be a level. Weight in a distant band can pull a mark far out, and the centre too.", "The shares of the highest filled and the lowest empty state are means over any states that are degenerate with them. Those within 0.3 eV can differ, since a flatter band nearby can outweigh that state.", "The rest of the states lies in shells that aren't named, such as most elements' outer s, or in no orbital, as between the atoms. Most metals' empty p shells aren't projected on, so their neighbours' counts and shares take in part of that weight.", "The empty d shell of Cs isn't projected on, so the other atoms' shares take in part of that weight.", "These states are calculated without spin–orbit coupling, which would split Br 4p, Cs 5p and Se 4p.", "The remaining notes are on the crystal's structure and ground state.", "The gap of a halide in r²SCAN+rVV10 is typically 25 to 35% too narrow, by our tests."], "structure": {"cell": {"a": 7.501, "c": 10.771}, "sites": [["Cs", "4b", 0, 0.5, 0], ["Nb", "2a", 0, 0, 0.2256], ["Se", "2a", 0, 0, 0.01], ["Br", "2a", 0, 0, 0.4842], ["Br", "8c", 0.2419, 0.2419, 0.2512]], "relaxed_in": "r²SCAN+rVV10", "starting_structure": "a calculated one from the Alexandria database"}, "values": {"filled_shells": {"Cs 5p": {"electrons_per_atom": 6.0, "centre_eV": -6.93, "lower_mark_eV": -7.0, "upper_mark_eV": -6.7}, "Nb 4d": {"electrons_per_atom": 3.7, "centre_eV": null, "lower_mark_eV": null, "upper_mark_eV": -1.1}, "Se 4p": {"electrons_per_atom": 4.4, "centre_eV": -1.21, "lower_mark_eV": -2.8, "upper_mark_eV": -0.3}, "Br 4p": {"electrons_per_atom": 5.4, "centre_eV": -1.82, "lower_mark_eV": -3.3, "upper_mark_eV": -0.4}}, "shares_within_0.3_eV_of_the_valence_band_top_percent": {"Br 4p": 72, "Se 4p": 24, "Nb 4d": 3, "the rest": 1}, "shares_within_0.3_eV_of_the_conduction_band_bottom_percent": {"Nb 4d": 74, "Br 4p": 21, "the rest": 4}, "shares_of_the_highest_filled_state_percent": {"Br 4p": 71, "Se 4p": 23, "Nb 4d": 5}, "shares_of_the_lowest_empty_state_percent": {"Nb 4d": 78, "Br 4p": 15, "the rest": 7}}, "ground_state": {"method": "r²SCAN+rVV10", "program": "our DFT code", "energy_above_hull_meV_per_atom": 0, "magnetic_order": "none"}, "notes_on_the_results": {"notes": ["Part of Nb 4d lies far down, among the s bands, which pull its lower mark down to −8.3 eV, and can pull its centre too, which comes out at −2.83 eV, so neither is given as a value.", "The highest energy at which Cs 5p holds most of the states is −6.80 eV, and the next band begins 2.70 eV above that."]}, "run_times": {"this_property": ["Our DFT code, r²SCAN+rVV10 single point with density of states (9 atoms, 5×5×5 k-mesh, 11×11×11 k-mesh for the density of states): 46 s on 16 vCPUs (Intel Xeon)."]}}